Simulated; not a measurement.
{"formula": "K5O2Br", "space_group": "Cmcm", "property": "orbital make-up of the electronic states", "method": {"name": "r²SCAN+rVV10, with Löwdin's projections of the states", "program": "our DFT code", "known_error": "In our tests on 61 crystals, our DFT code and VASP agreed within 0.05 eV on a centre and 1 point on a share nine times in ten, but another choice of orbitals often changes a share by 10 to 60% of itself, and typically moves a centre by 0.1 eV, or by 0.3 for an early metal's d and 0.7 for a metal's p."}, "notes": ["Our DFT code projects the states on free atoms' orbitals, made orthogonal by Löwdin's method, and our own script averages over energy, so counts and shares are approximate.", "A shell's centre is the mean energy of the middle 80% of its filled states, over all its element's atoms, and its marks are the means around their 10% and 90% points. Its count includes its share of the bonds, so a formally empty shell has one too.", "What a shell has below the lowest energy that is counted, as in the 2s bands of N, O and F, is left out, so its count can be short.", "Energies are from the valence-band top, and states are counted down to −12 eV, or −17 for K 3p. A shell may have gaps between its marks, so its centre is a mean and needn't be a level. Weight in a distant band can pull a mark far out, and the centre too.", "The shares of the highest filled and the lowest empty state are means over any states that are degenerate with them. Those within 0.3 eV can differ, since a flatter band nearby can outweigh that state.", "These states are calculated without spin–orbit coupling, which would split Br 4p.", "The remaining notes are on the crystal's structure and ground state.", "The gap in r²SCAN+rVV10 is typically 20 to 30% too narrow, by our tests."], "caution": "Some of these results are doubtful; see the notes after them.", "values": {"filled_shells": {"K 3p": {"electrons_per_atom": 6.0, "centre_eV": -13.59, "lower_mark_eV": -14.1, "upper_mark_eV": -13.1}, "O 2p": {"electrons_per_atom": 5.4, "centre_eV": -0.28, "lower_mark_eV": -0.6, "upper_mark_eV": -0.1}, "Br 4p": {"electrons_per_atom": 5.7, "centre_eV": -3.87, "lower_mark_eV": -4.0, "upper_mark_eV": -3.8}}, "shares_within_0.3_eV_of_the_valence_band_top_percent": {"O 2p": 92, "the rest": 8}, "shares_within_0.3_eV_of_the_conduction_band_bottom_percent": {"O 2p": 4, "Br 4p": 1, "the rest": 95}, "shares_of_the_highest_filled_state_percent": {"O 2p": 94, "the rest": 6}, "shares_of_the_lowest_empty_state_percent": {"the rest": 100}}, "structure": {"cell": {"a": 5.228, "b": 13.413, "c": 13.177}, "sites": [["K", "4c", 0, 0.1845, 0.25], ["K", "8f", 0, 0.0414, 0.6096], ["K", "8f", 0, 0.3239, 0.5184], ["O", "8f", 0, 0.1413, 0.0564], ["Br", "4c", 0, 0.4288, 0.25]], "relaxed_in": "r²SCAN+rVV10", "starting_structure": "a calculated one from the Alexandria database"}, "ground_state": {"method": "r²SCAN+rVV10", "program": "our DFT code", "energy_above_hull_meV_per_atom": 69, "magnetic_order": "none"}, "notes_on_the_results": {"notes": ["The highest energy at which K 3p holds most of the states is −12.82 eV, and the next band begins 8.75 eV above that.", "The rest of the states lies in shells that aren't named, such as most elements' outer s, or in no orbital, as between the atoms. At the conduction-band bottom it is so large that the named shells are a poor description. Most metals' empty p shells aren't projected on, so their neighbours' counts and shares take in part of that weight."]}, "run_times": {"this_property": ["Our DFT code, r²SCAN+rVV10 single point with density of states (16 atoms, 75 k-points, 720-point k-mesh for the density of states): 39 s on 16 vCPUs (Intel Xeon)."]}}